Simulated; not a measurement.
{"formula": "MgF2", "space_group": "P4_2/mnm", "property": "core-level binding energy in X-ray photoemission", "of": {"line": "F 1s"}, "method": {"name": "HSE06 without the valence electrons' spin–orbit coupling, with a core electron taken out of one atom in a supercell of 48 atoms, and the valence electrons relaxed (ΔSCF)", "program": "dft", "known_error": "In our tests without moments, this calculation in HSE06 missed 25 measured lines of B to Ti by 0.45 eV on average, mostly on the low side."}, "notes": ["The hole leaves the supercell charged. The DFT code adds 1.33 eV for its periodic images, with the electrons' permittivity of 1.9 to 2.0 that it gives in r²SCAN.", "Counted from the valence band's top, an energy tells as much of that top as of the atom's charge, and a spectrum that is counted from the Fermi level would lie higher.", "The energies are the calculation's own, with no measured line to set their scale. In the supercell, the DFT code's search for a lower state of the electrons was off. Satellites, vibrations and surfaces are left out.", "The remaining notes are on the crystal's structure and ground state.", "The gap of a halide in r²SCAN is typically 25 to 35% too narrow, by our tests."], "structure": {"cell": {"a": 4.622, "c": 3.046}, "sites": [["Mg", "2a", 0, 0, 0], ["F", "4f", 0.303, 0.303, 0]], "relaxed_in": "r²SCAN", "starting_structure": "a calculated one from the Materials Project"}, "values": {"binding_energy_from_the_valence_band_top_eV": 679.85, "counted_from": "the valence band's top"}, "ground_state": {"method": "r²SCAN", "program": "dft", "energy_above_hull_meV_per_atom": 0, "magnetic_order": "none"}, "notes_on_the_results": {"notes": ["The same calculation in plain r²SCAN gives 681.91 eV. Part of that difference is the core's own, and alike in all of the element's crystals.", "The remaining notes are on the crystal's structure and ground state.", "The crystal's relaxation began in space group Pnnm with 6 atoms in the primitive cell, and ended within 0.03 Å of the higher symmetry of space group P4_2/mnm."]}, "run_times": {"this_property": ["HSE06 single point (6 atoms, 64 k-points): 5 s on 16 vCPUs (AMD EPYC).", "r²SCAN DFPT permittivity and Born charges with their ground state (6 atoms, 128 k-points, further k-points of its own for the field's response): 8 s on 4 vCPUs (AMD EPYC).", "pydefect, image-charge correction: 2 s on 4 vCPUs (Intel Xeon).", "HSE06 ΔSCF core-level binding energy from a ground state and a spin-polarised core-hole run (48 atoms, 2×2×2 k-mesh): 5.0 min on 16 vCPUs (AMD EPYC).", "r²SCAN single point (6 atoms, 64 k-points): 3 s on 4 vCPUs (AMD EPYC).", "r²SCAN ΔSCF core-level binding energy from a ground state and a spin-polarised core-hole run (48 atoms, 2×2×2 k-mesh): 24 s on 16 vCPUs (AMD EPYC).", "Together these used 89 vCPU-minutes."]}}